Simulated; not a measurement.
{"formula": "Sr6CaZr(BO3)6", "space_group": "R-3", "property": "point defect", "of": {"defect": "Al on Zr's site"}, "method": {"name": "r²SCAN supercell at one k-point, searched from several starting structures in PBEsol, relaxed in VASP, given its energies by single points in our DFT code, corrected for its size, and set against HSE06's band edges", "program": "VASP 6.6.1 for the supercells' structures, with our DFT code for their energies, our DFT code for the band edges and the permittivity, and pydefect 0.10.1 for the correction", "known_error": "Twenty-four acceptors' levels were 0.26 eV from measured ones on average, and mostly too deep, and localised holes were up to 0.8 eV too deep; formation energies were 0.5 eV off for Schottky and Frenkel pairs, nearly all in halides, and a like calculation of neutral oxygen vacancies was 0.8 eV off. All those tests but the oxygen vacancies' had VASP's energies for the supercells, and not our DFT code's. The cells weren't relaxed again in our DFT code, which would usually change the energies only slightly. A capture's relaxation and emission peak are more sensitive to that."}, "notes": ["Charges from +1 to −1 were calculated, in a supercell of 128 atoms whose images lie 12.3 Å apart. There, at one mean-value k-point, away from Γ, VASP relaxed eight defect structures with PBEsol, and then, with r²SCAN, the best at each charge that the defect held. A relaxation stops, often at its first step in the second functional, once it is predicted to gain under 4 meV more in the first or 8 meV in the second, and that gain is counted. One that runs out of steps may have up to 50 meV left. The size correction (after Kumagai and Oba) uses a static permittivity of 11.7 to 12.0 by axis.", "The remaining notes are on the crystal's structure and ground state.", "The gap in r²SCAN is typically 20 to 30% too narrow, by our tests."], "caution": "Some of these results are doubtful; see the notes after them.", "values": {"host_band_gap_eV": 6.08, "stable_charges": [0, -1], "further_charges_may_be_stable": true, "transition_levels": [{"charges": "0/-1", "above_valence_band_eV": 1.55, "below_conduction_band_eV": 4.53, "kind": "hole localised at the defect"}], "formation_energy_with_fermi_level_at_valence_band_top_eV": {"0": 0.54, "-1": 2.1}, "formation_energy_with_fermi_level_in_mid_gap_eV": -0.94, "growth_for_these_energies": {"favours_the_defect": "most", "chemical_potentials_from_elements_at_0_K_eV": {"Al": -6.64, "Zr": -9.12}, "in_equilibrium_with": ["O₂ gas at 1000 K and 1 bar", "solid Sr₃(BO₃)₂ from the Materials Project", "solid SrCaB₂O₅ (structure by analogy)", "solid SrAlB₃O₇ (structure by analogy)", "solid CaAl₉ZrO₁₅(BO₃) from the Materials Project"]}, "unpaired_electrons": {"0": 1, "-1": 0}, "capture_of_a_carrier": {"charge_before": 0, "captures": "electron", "zero_phonon_line_eV": 4.53, "relaxation_energy_eV": 1.4, "mean_phonon_energy_meV": 79, "huang_rhys_factor": 17.8, "classical_barrier_to_nonradiative_capture_eV": 1.74, "emission_peak_if_radiative_eV": 3.13, "emission_width_at_300_K_eV": 0.82}}, "structure": {"cell": {"a": 12.298, "c": 9.349}, "sites": [["Sr", "18f", 0.0365, 0.4664, 0.3133], ["Ca", "3a", 0, 0, 0], ["Zr", "3b", 0, 0, 0.5], ["B", "18f", 0.0598, 0.1968, 0.2371], ["O", "18f", 0.006, 0.264, 0.1906], ["O", "18f", 0.0353, 0.8673, 0.1531], ["O", "18f", 0.0449, 0.1601, 0.3819]], "relaxed_in": "r²SCAN", "starting_structure": "a calculated one from the Materials Cloud three-dimensional crystals database, as copied in the data set Massive Atomic Diversity"}, "ground_state": {"method": "r²SCAN", "program": "our DFT code", "energy_above_hull_meV_per_atom": 0, "magnetic_order": "none"}, "notes_on_the_results": {"notes": ["Aligned by the mean electrostatic potential, HSE06's valence-band top lies 0.84 eV below r²SCAN's, and its conduction-band bottom 0.39 eV above r²SCAN's, whose gap is 4.85 eV with the supercell's settings. Unless it is said below, a deep level stays put while those edges move, so its depth changes by that edge's shift.", "The formation energies and levels are from single points in our DFT code with r²SCAN, at the same k-point, on the structures that VASP relaxed: the perfect cell's and the defect's at charges of 0 and −1, and also as the trapped hole distorts it. The elements' energies are our DFT code's too, as the chemical potentials are. The structures, the spins, the orbitals that decide which states count and the relaxation that follows a capture are VASP's. So are r²SCAN's own gap and band edges above, and the energy by which the perfect crystal traps a carrier, which therefore compares only roughly with the energies here.", "At the level (0/−1) the hole is localised on a pair of O that were 2.40 Å apart. Its energy is taken from the orbital that it empties, in the distorted cell with that orbital filled, since r²SCAN would spread it out, and moves with the valence-band top from r²SCAN to HSE06. It isn't known whether the defect can turn positive, since no starting structure put a second hole into the first one's distortion.", "At a charge of −1, it has 6 O at 1.93 Å, where Zr had 6 O at 2.08 Å. At a charge of 0 the defect has the localised hole. It is shared by two O, which close from 2.40 to 2.20 Å and hold 48% and 43% of its orbital.", "At a charge of 0 the defect can capture an electron from the conduction-band bottom, which frees 4.53 eV. The atoms then move, by 3.3 amu^½ Å in mass-weighted distance, and give 1.40 eV to phonons, so the emission peaks at 3.13 eV. Of that relaxation, 0.35 eV is the correction for the cell's size, mostly for the ions' polarisation beyond it. The motion and its forces are only those within the cell. By the forces that set off that motion, the phonons' mean energy is 79 meV, and so the Huang–Rhys factor is 18. That makes the band 0.78 eV wide at half its height in the cold, and 0.82 eV at 300 K. The two states' parabolas cross 1.7 eV up, which is the classical barrier to capture without light. Any error in HSE06's gap passes into these energies. Stiff modes rule the phonons' mean energy, so the Huang–Rhys factor is a lower bound. The electron is taken from its band's edge, though by this method it first traps itself in this crystal, by 1.22 eV, which would lower the zero-phonon line by as much. In our tests in GaN, this method's emission peaks were 0.15 to 0.9 eV too low.", "By this method a hole also traps itself in the perfect crystal, by 1.06 eV, so no more than the rest of its depth binds it to the defect.", "O₂ is taken as no richer than at 1000 K and 1 bar, and all else is at 0 K. With the Fermi level less than 3.99 eV below the conduction-band bottom its energy is below zero, so it would form until it had pushed the Fermi level back.", "Only the nearest neighbours are listed, so longer bonds may be left out. HSE06 often makes so wide a gap too narrow, by a few tenths of an eV or, in the widest, by over 2 eV, so levels may lie further from one edge or both than is given, and one just inside the true gap may be missed. The edges' error also passes into the formation energies of charged states, and of those with a shallow or localised carrier."]}, "run_times": {"this_property": ["Our DFT code, r²SCAN single point (32 atoms, 3×3×3 k-mesh): 9 s on 4 vCPUs (Intel Xeon 6975P-C).", "Our DFT code, HSE06 single point with band energies (32 atoms, 3×3×3 k-mesh, bands at 1 k-point): 1.8 min on 16 vCPUs (AMD EPYC).", "Our DFT code, r²SCAN single point with band energies (32 atoms, 54 k-points, bands at 4 k-points): 10 s on 16 vCPUs (AMD EPYC).", "Our DFT code, r²SCAN DFPT Γ-point phonons, permittivity and Born charges with their ground state (32 atoms, 3×3×3 k-mesh, further k-points of its own for the field's response): 59 s on 16 vCPUs (AMD EPYC).", "pydefect, finite-size charge corrections, 13 runs: 2 to 5 s each on 4 vCPUs, summing to 41 s.", "Our DFT code, r²SCAN single point, 4 runs (128 atoms, 1 k-point): from 63 s (charged cell) to 4.7 min (spin-polarised) on 4 vCPUs (Intel Xeon), summing to 9.4 min.", "Our DFT code, r²SCAN single point with band energies (32 atoms, 54 k-points, bands at 14 k-points): 19 s on 4 vCPUs (Intel Xeon).", "Its runs, timed or not, include those on the perfect crystal, and any on an element, but not those behind its hull of competing phases."]}}